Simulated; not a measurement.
{"material": "amorphous SiO₂/largely crystalline HfO₂ with an oxide layer of 50% Ba and 50% Mg", "family": "dipole layers between amorphous silica and largely crystalline hafnia", "design": {"dopant": "Ba", "codopant": "Mg", "share": 50}, "added_cations_1e14_per_cm2": {"Ba": 3.63, "Mg": 3.63}, "method": "Learned potentials made this structure. NEP89 quenched the two films, and PET-MAD relaxed them, and then, with every mass set to 25 u, melted the middle of the stack at 5000 K, held it at 3200 K for 4.5 ps, cooled it to 1400 K in 9 ps and then to 100 K, and relaxed it. r²SCAN at 500 eV (PAW, Γ point, dipole correction) then relaxed it for up to 12 steps, towards 0.12 eV/Å. Atoms tagged 0 stayed where the potentials put them, and those tagged 2 moved as one body. The undoped stacks' and crystalline oxides' values were calculated beforehand in the DFT code, with the same PAW files. A threshold shift is the vacuum step of a blank, which is the same stack with a layer of HfO₂, less this stack's.", "check_against_measurements": "This method missed its check: for six elements, differences between mean shifts were 0.32 V off, where 0.25 was allowed and predicting no change gives 0.44. That supports a large change's direction, and not its size. The other quantities are unchecked. No measured shift was compared for Ba.", "limits": "There is no silicon channel, gate metal or fixed charge, and the layer was put at the interface by hand. The potentials have no explicit long-range electrostatics. PET-MAD's energies favour large dipoles more than r²SCAN's do, so it probably exaggerates differences between layers. The slab's free faces can set its gap. The melt's height is fixed by an assumed volume for each oxide, which the added thickness mostly repeats.", "note": "This is one small glass. Its step scatters from glass to glass by 0.6 to 1.2 V, depending on the layer, so only the mean of many is a prediction. A state's shares are as the DFT code divides it among the atoms, and another division would give other shares.", "zero_of_the_shifts": "The blank only adds HfO₂ to HfO₂, which should shift nothing, yet its vacuum step lies 0.26 ± 0.05 V from that of the stack with no layer, for an unknown cause. So the zero of these shifts is unsure by about that much, and those from the blank were mostly more negative than the measured ones.", "threshold_shift_of_all_cells_V": {"mean": -0.983, "standard_error": 0.074, "cells": 128, "mean_from_the_stack_with_no_layer": -0.718}, "r2SCAN": {"vacuum_step_hafnia_less_silica_eV": -0.809, "slab_gap_eV": 4.254, "highest_filled_state_shares": {"O": 0.92, "Si": 0.0, "Hf": 0.05, "Ba": 0.03, "Mg": 0.0}, "lowest_empty_state_shares": {"O": 0.56, "Si": 0.07, "Hf": 0.2, "Ba": 0.11, "Mg": 0.07}, "threshold_shift_V": -0.468, "largest_force_left_eV_per_angstrom": 1.149, "dopants": {"Ba": {"effective_coordination_number": 6.24, "oxygen_bond_angstrom": 2.735, "share_of_its_oxygens_on_Si": 0.57, "share_of_its_oxygens_on_Hf": 0.57}, "Mg": {"effective_coordination_number": 4.25, "oxygen_bond_angstrom": 2.029, "share_of_its_oxygens_on_Si": 0.57, "share_of_its_oxygens_on_Hf": 0.5}}, "Si_O_Si_bridges": 42, "oxygens_on_one_Si": 14, "O_O_bonds": 0}, "structure_from_the_learned_potentials": {"cell_angstrom": [10.5, 10.5, 29.0], "elements": "O O O O O O Si O Si Si Si O O O O O Si Si Si O O O O O O Si Si Si O O O Si O O O O Si O O O O Si O O O O Si Si O O Si Si O O Si O O O O O Si Si Si Si O O O Si O O O Si O O Hf O O Hf Hf Hf O O O Hf O O O O Hf O O O Hf O O Hf O O O O Hf O Hf O O Hf O O O O O O Hf Hf Hf O Hf Hf O O O Hf Hf O Hf O O O Hf O Hf O O O O O O O O Hf Hf O O Hf Ba O Ba O Mg Mg O O O Mg O Mg Ba O Ba O", "tags": "0100011001001011101011011001110111101000011011110111000011000001101010102222111211211221221221212221112212222111221111111222111212112121212222111111111111111111", "positions_angstrom": [[2.609, 7.785, 8.33], [5.935, 5.857, 11.675], [5.663, 5.964, 8.547], [4.306, 8.141, 6.382], [8.296, 1.01, 6.218], [8.453, 6.942, 12.45], [7.7, 0.328, 11.463], [8.242, 5.737, 7.542], [5.286, 4.387, 8.481], [7.301, 3.144, 12.543], [10.488, 8.053, 6.496], [6.395, 3.799, 7.471], [8.174, 4.496, 12.068], [2.153, 3.563, 5.762], [5.456, 3.887, 9.984], [3.587, 5.67, 11.051], [7.289, 0.926, 18.312], [8.825, 5.439, 6.056], [1.263, 8.137, 9.199], [3.838, 4.085, 7.819], [4.62, 1.181, 10.176], [2.522, 2.392, 9.404], [0.274, 1.742, 6.052], [5.763, 3.658, 12.65], [1.192, 4.564, 10.185], [6.728, 1.001, 6.549], [0.624, 3.317, 6.296], [1.983, 5.683, 11.041], [7.772, 6.59, 9.907], [9.248, 0.029, 10.873], [6.477, 1.127, 8.177], [5.636, 0.318, 9.309], [2.392, 4.12, 14.891], [6.72, 10.192, 10.346], [0.946, 8.375, 15.184], [6.797, 8.0, 7.566], [1.122, 3.189, 9.333], [1.538, 8.068, 5.978], [9.853, 0.628, 8.246], [2.889, 5.972, 6.306], [6.051, 10.086, 6.125], [1.754, 5.428, 14.178], [2.538, 1.01, 11.808], [4.785, 4.361, 5.402], [0.924, 9.673, 9.802], [3.65, 3.316, 11.614], [3.313, 1.954, 10.794], [10.359, 0.483, 9.75], [9.567, 6.902, 5.758], [0.173, 2.052, 10.072], [2.503, 8.248, 14.662], [7.514, 6.066, 11.449], [9.976, 4.324, 5.726], [4.895, 9.647, 8.446], [7.15, 6.618, 8.359], [6.222, 2.207, 5.565], [0.298, 5.867, 14.747], [1.351, 7.162, 10.529], [7.487, 4.775, 5.293], [0.604, 3.731, 7.85], [3.409, 4.463, 6.285], [5.507, 8.925, 7.128], [6.265, 3.812, 5.851], [4.83, 4.511, 11.387], [1.417, 5.484, 12.576], [0.049, 7.833, 8.148], [7.54, 1.955, 11.481], [2.859, 7.511, 6.746], [7.623, 2.57, 14.068], [9.984, 9.557, 6.147], [7.503, 10.212, 12.922], [9.77, 0.587, 6.639], [8.829, 3.637, 21.693], [1.836, 8.888, 21.7], [7.079, 10.302, 22.179], [3.579, 1.242, 23.707], [10.333, 4.942, 20.01], [1.606, 2.807, 16.334], [1.501, 3.911, 19.533], [5.331, 2.389, 23.281], [9.523, 0.026, 14.891], [3.424, 4.423, 19.748], [3.585, 8.933, 23.658], [9.718, 5.172, 16.478], [3.662, 10.145, 20.115], [1.832, 6.166, 21.891], [7.082, 6.493, 23.703], [1.169, 4.552, 17.516], [7.081, 5.052, 22.177], [1.832, 3.638, 21.696], [8.416, 4.27, 17.753], [5.334, 3.635, 21.694], [3.58, 10.301, 22.182], [3.944, 2.34, 16.846], [8.831, 8.886, 21.697], [7.024, 5.908, 18.285], [0.083, 6.492, 23.705], [5.33, 0.915, 21.893], [7.082, 1.243, 23.703], [4.86, 0.5, 14.682], [0.428, 10.049, 16.142], [2.095, 0.838, 15.401], [8.83, 2.39, 23.278], [3.582, 3.684, 23.652], [7.257, 4.812, 20.049], [1.833, 7.637, 23.283], [1.832, 0.916, 21.892], [0.081, 1.244, 23.705], [3.583, 6.491, 23.703], [1.751, 10.064, 17.965], [8.705, 1.641, 18.816], [6.949, 7.596, 19.389], [0.081, 10.303, 22.181], [3.582, 5.052, 22.177], [9.174, 8.368, 19.196], [9.567, 9.554, 17.648], [4.534, 3.005, 18.675], [2.023, 8.846, 19.59], [5.426, 4.498, 17.876], [3.435, 8.774, 15.866], [0.078, 9.975, 20.099], [5.332, 7.638, 23.279], [1.831, 2.389, 23.281], [0.08, 8.934, 23.656], [5.304, 8.982, 19.46], [2.043, 2.267, 18.452], [6.013, 6.689, 16.737], [8.831, 0.913, 21.89], [0.282, 0.985, 18.821], [5.33, 8.886, 21.694], [3.926, 0.236, 16.392], [8.833, 6.863, 17.685], [5.332, 6.164, 21.888], [0.498, 7.593, 19.252], [7.079, 8.935, 23.653], [7.36, 0.95, 16.647], [7.081, 3.686, 23.655], [7.23, 10.118, 19.363], [0.078, 3.685, 23.652], [0.081, 5.053, 22.178], [8.832, 7.638, 23.282], [8.832, 6.165, 21.891], [10.246, 3.435, 15.551], [8.814, 3.562, 19.65], [10.42, 8.882, 12.594], [2.834, 6.625, 14.534], [3.446, 6.308, 17.243], [8.242, 5.543, 15.203], [9.241, 5.47, 13.526], [9.012, 1.864, 15.644], [0.077, 1.488, 16.9], [6.143, 1.929, 18.914], [2.572, 9.057, 13.303], [3.165, 0.406, 13.473], [3.689, 7.742, 19.211], [6.776, 0.761, 14.421], [5.806, 4.284, 15.278], [0.121, 2.482, 20.075], [7.601, 8.205, 15.628], [5.134, 9.909, 17.714]]}, "structure_after_r2SCAN": {"cell_angstrom": [10.5, 10.5, 29.0], "elements": "O O O O O O Si O Si Si Si O O O O O Si Si Si O O O O O O Si Si Si O O O Si O O O O Si O O O O Si O O O O Si Si O O Si Si O O Si O O O O O Si Si Si Si O O O Si O O O Si O O Hf O O Hf Hf Hf O O O Hf O O O O Hf O O O Hf O O Hf O O O O Hf O Hf O O Hf O O O O O O Hf Hf Hf O Hf Hf O O O Hf Hf O Hf O O O Hf O Hf O O O O O O O O Hf Hf O O Hf Ba O Ba O Mg Mg O O O Mg O Mg Ba O Ba O", "tags": "0100011001001011101011011001110111101000011011110111000011000001101010102222111211211221221221212221112212222111221111111222111212112121212222111111111111111111", "positions_angstrom": [[2.609, 7.785, 8.33], [6.033, 5.924, 11.663], [5.663, 5.964, 8.547], [4.306, 8.141, 6.382], [8.296, 1.01, 6.218], [8.599, 6.835, 12.33], [7.669, 0.301, 11.428], [8.242, 5.737, 7.542], [5.286, 4.387, 8.481], [7.275, 3.132, 12.333], [10.488, 8.053, 6.496], [6.395, 3.799, 7.471], [8.206, 4.415, 11.807], [2.153, 3.563, 5.762], [5.514, 3.907, 9.978], [3.644, 5.713, 11.031], [7.093, 1.068, 17.938], [8.825, 5.439, 6.056], [1.268, 8.163, 9.165], [3.838, 4.085, 7.819], [4.612, 1.141, 10.202], [2.527, 2.377, 9.333], [0.274, 1.742, 6.052], [5.772, 3.708, 12.566], [1.256, 4.564, 10.161], [6.728, 1.001, 6.549], [0.624, 3.317, 6.296], [2.035, 5.711, 10.983], [7.827, 6.605, 9.847], [9.248, 0.019, 10.901], [6.477, 1.127, 8.177], [5.64, 0.306, 9.31], [2.557, 4.49, 14.757], [6.736, 10.108, 10.292], [1.36, 8.76, 14.988], [6.797, 8.0, 7.566], [1.131, 3.189, 9.317], [1.538, 8.068, 5.978], [9.853, 0.628, 8.246], [2.889, 5.972, 6.306], [6.051, 10.086, 6.125], [1.896, 5.805, 14.074], [2.386, 1.131, 11.749], [4.785, 4.361, 5.402], [0.933, 9.693, 9.766], [3.656, 3.344, 11.533], [3.3, 1.968, 10.741], [10.328, 0.497, 9.758], [9.567, 6.902, 5.758], [0.173, 2.066, 10.065], [2.937, 8.624, 14.568], [7.635, 5.987, 11.354], [9.976, 4.324, 5.726], [4.895, 9.647, 8.446], [7.15, 6.618, 8.359], [6.222, 2.207, 5.565], [0.461, 6.282, 14.668], [1.399, 7.185, 10.474], [7.487, 4.775, 5.293], [0.604, 3.731, 7.85], [3.409, 4.463, 6.285], [5.507, 8.925, 7.128], [6.265, 3.812, 5.851], [4.866, 4.546, 11.367], [1.441, 5.622, 12.504], [0.049, 7.833, 8.148], [7.449, 1.912, 11.289], [2.859, 7.511, 6.746], [7.607, 2.544, 13.808], [9.984, 9.557, 6.147], [7.296, 10.25, 12.884], [9.77, 0.587, 6.639], [8.758, 3.902, 21.204], [1.765, 9.153, 21.211], [7.008, 10.566, 21.69], [3.508, 1.507, 23.218], [10.253, 5.138, 19.565], [1.401, 3.14, 15.831], [1.38, 4.103, 19.06], [5.26, 2.654, 22.792], [9.842, 0.241, 14.213], [3.317, 4.765, 19.375], [3.513, 9.198, 23.169], [9.687, 5.628, 16.248], [3.596, 10.425, 19.636], [1.761, 6.431, 21.402], [7.011, 6.757, 23.214], [1.002, 4.811, 17.069], [7.01, 5.316, 21.688], [1.76, 3.903, 21.207], [8.379, 4.517, 17.379], [5.263, 3.9, 21.205], [3.509, 10.566, 21.693], [4.201, 2.493, 17.322], [8.76, 9.15, 21.208], [7.012, 6.241, 17.854], [0.011, 6.757, 23.216], [5.258, 1.179, 21.404], [7.01, 1.508, 23.214], [4.748, 1.188, 14.751], [0.429, 10.337, 15.73], [2.156, 1.261, 15.181], [8.759, 2.654, 22.789], [3.511, 3.948, 23.163], [7.08, 4.992, 19.608], [1.762, 7.902, 22.794], [1.76, 1.18, 21.403], [0.009, 1.508, 23.216], [3.512, 6.755, 23.214], [1.837, 10.374, 17.5], [8.685, 1.616, 18.356], [6.908, 7.898, 18.957], [0.01, 10.567, 21.692], [3.51, 5.316, 21.688], [9.192, 8.655, 18.8], [9.623, 9.839, 17.25], [4.924, 3.607, 18.896], [2.003, 9.11, 19.13], [5.381, 4.927, 17.613], [3.871, 9.11, 15.78], [0.085, 10.224, 19.63], [5.261, 7.903, 22.79], [1.76, 2.653, 22.792], [0.009, 9.199, 23.167], [5.335, 9.247, 19.094], [1.799, 2.534, 17.844], [5.977, 6.856, 16.285], [8.76, 1.178, 21.401], [0.174, 1.228, 18.302], [5.258, 9.151, 21.205], [3.852, 0.726, 16.503], [8.846, 7.174, 17.354], [5.261, 6.428, 21.399], [0.502, 7.842, 18.822], [7.007, 9.199, 23.164], [7.338, 1.308, 16.274], [7.01, 3.95, 23.166], [7.123, 10.46, 19.3], [0.007, 3.95, 23.163], [0.01, 5.318, 21.689], [8.761, 7.903, 22.793], [8.761, 6.43, 21.402], [10.208, 3.739, 14.738], [8.58, 3.553, 19.175], [10.838, 8.955, 12.47], [3.065, 6.968, 14.286], [3.443, 6.411, 16.958], [8.288, 5.713, 14.871], [9.498, 5.235, 13.398], [9.101, 2.044, 14.935], [-0.094, 1.768, 16.359], [6.615, 2.504, 18.731], [3.12, 9.375, 13.193], [3.223, 0.826, 13.435], [3.693, 8.048, 18.74], [6.665, 0.817, 14.433], [5.838, 3.81, 15.403], [-0.007, 2.683, 19.606], [6.874, 7.707, 14.116], [5.494, 10.655, 17.62]]}, "run_times": ["melt and quench of 2 cells with the learned potential PET-MAD, 64 runs (160 atoms): 2,010 to 4,848 s each on 4 vCPUs (AMD EPYC, Intel Xeon).", "r²SCAN relaxation, 128 runs (160 atoms): 110 to 1,041 s each on 16 vCPUs (AMD EPYC, Intel Xeon).", "HSE06 single point, 4 runs (160 atoms): 398 to 559 s each on 16 vCPUs (AMD EPYC)."]}